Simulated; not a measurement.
{"formula": "Y4Co2Zn3", "space_group": "P2/m", "property": "electric field gradients and quadrupole couplings", "method": {"name": "r²SCAN", "program": "dft", "known_error": "In our tests on 74 crystals, none a known magnet or with a U, 83 quadrupole couplings lay typically 10% from the measured ones, but small ones can be far off, and in four salts with nearly degenerate d orbitals Fe's Mössbauer splittings were mostly 1.6 to 3 times too large."}, "notes": ["The gradients are for atoms at rest. Vzz is the tensor's principal value of largest size. A coupling is the size of eQVzz/h, for the isotope's tabulated quadrupole moment Q (Stone, IAEA, INDC(NDS)-0833, 2021). A site's number counts its element's sites in the structure's order.", "The gradients are those of the magnetic state, whose order, uneven filling of the orbitals or slight distortion can give a site a gradient or an asymmetry that the structure's symmetry forbids. Where it makes a site's atoms differ, the largest is given. An NQR line leaves out the hyperfine field of that order, which would split it.", "The remaining notes are on the crystal's structure and ground state.", "r²SCAN puts the magnetic metals Cr, Fe and Co too low in energy beside many of their compounds, so one that has been made can seem unstable, most of all where that element is among its competing phases.", "r²SCAN can give a metal moments that are too large, or that the real one lacks, and can choose the wrong order."], "caution": "Some of these results are doubtful; see the notes after them.", "structure": {"cell": {"a": 7.076, "b": 3.56, "c": 7.682, "beta": 106.11}, "sites": [["Y", "2m", 0.0797, 0, 0.7188], ["Y", "2m", 0.3895, 0, 0.2098], ["Co", "2n", 0.346, 0.5, 0.9018], ["Zn", "1b", 0, 0.5, 0], ["Zn", "2n", 0.3075, 0.5, 0.5218]], "relaxed_in": "r²SCAN", "starting_structure": "a calculated one from the Open Quantum Materials Database"}, "values": {"sites": {"Y1": {"Vzz_1e21_V_per_m2": 5.0, "asymmetry": 0.55}, "Y2": {"Vzz_1e21_V_per_m2": 3.21, "asymmetry": 0.13}, "Co": {"Vzz_1e21_V_per_m2": 3.96, "asymmetry": 0.73, "Vzz_axis": "along b", "isotope": "59Co", "quadrupole_coupling_size_MHz": 40.2, "highest_NQR_line_MHz": 8.13}, "Zn1": {"Vzz_1e21_V_per_m2": -5.89, "asymmetry": 0.12, "isotope": "67Zn", "quadrupole_coupling_size_MHz": 17.4, "highest_NQR_line_MHz": 5.2}, "Zn2": {"Vzz_1e21_V_per_m2": 3.47, "asymmetry": 0.32, "isotope": "67Zn", "quadrupole_coupling_size_MHz": 10.2, "highest_NQR_line_MHz": 3.01}}}, "ground_state": {"method": "r²SCAN", "program": "dft", "energy_above_hull_meV_per_atom": 59, "magnetic_order": "ferromagnetic"}, "notes_on_the_results": {"notes": ["By Löwdin's projections, Co's d orbitals hold 7.91 electrons, and dxy + dx²−y² − (dxz + dyz)/2 − dz² is +0.01, with z along the axis of Vzz. These counts move charge from anions to cations, so they compare only between sites with like neighbours, and to about 0.03 electron. A positive imbalance makes Vzz more positive, but uneven p orbitals, which aren't counted, often outweigh it.", "At Y1, Y2, Zn1 and Zn2, a coarser mesh of k-points may change the gradient by up to a quarter, or by 0.04 × 10²¹ V/m² where it is small."]}, "run_times": {"this_property": ["r²SCAN single point with electric field gradients, 2 runs (9 atoms, spin-polarised): 81 s (972 k-points) and 2.1 min (2,160 k-points) on 16 vCPUs (AMD EPYC).", "r²SCAN single point (9 atoms, 528 k-points, spin-polarised): 74 s on 16 vCPUs (AMD EPYC).", "Together these used 76 vCPU-minutes."]}}